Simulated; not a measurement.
{"reaction": "InCl3(NMe3) → InCl3 + NMe3", "what": "Loss of NMe3 from trichloro(trimethylamine)indium as a neutral molecule, in the gas", "ligands": {"NMe3": "trimethylamine"}, "about": "Each species is calculated as one uncharged molecule in vacuum, in its lowest form found, whatever its form in a real solid, liquid or vapour. Molecules are chosen to fill series, and some have never been made.", "series": ["Loss of NMe3 from MCl3(NMe3) as a neutral molecule, in the gas", "Loss of L from InCl3L as a neutral molecule, in the gas", "Loss of NMe3 from In(NMe3)Z3 as a neutral molecule, in the gas"], "method": {"program": "The DFT code, in Gaussian basis sets, with all electrons and scalar relativity (X2C).", "structures": "Shapes, conformers and spins were searched with the learned potential OrbMol-v2. The lowest few of each spin were then relaxed in PBE0-D3(BJ), which also gave the harmonic vibrations. That used x2c-TZVPPall on C and H, and the energies' basis on other atoms.", "energies": "Single points on those structures, each with a search for lower electronic states, in x2c-TZVPPall (quadruple zeta from K on) with added diffuse functions, and with no counterpoise correction. Open shells are unrestricted, and so is a singlet where that lowers it. Each species has the spin that is lowest in ωB97M-V, which is the main method. ωB97M(2) is a double hybrid.", "CCSD(T)": "On restricted Hartree–Fock orbitals, in x2c-TZVPPall, plus MP2's change on going to x2c-QZVPPall with added diffuse functions. Hf to Hg instead have cc-pwCVTZ-PP and cc-pwCVQZ-PP, with core potentials. The valence is correlated, with any shells just under it, and the rest is frozen. It isn't extrapolated to a complete basis.", "thermal_terms": "An ideal gas at 1 bar, of rigid rotors with PBE0-D3(BJ)'s unscaled harmonic vibrations. The entropy of modes under about 100 cm⁻¹ is damped by Grimme's formula. Only one conformer counts, so entropies and free energies of floppy molecules are rough. All the methods share these terms, and the spin–orbit shift.", "charges_and_bond_orders": "Intrinsic charges and spin populations come from the DFT code's own form of intrinsic atomic orbitals, and bond orders are Wiberg–Mayer indices in similar orbitals.", "spin_orbit_coupling": "Its shift is that of self-consistent two-component PBE0, in a triple-zeta basis with spin–orbit core potentials on heavy atoms. A light degenerate radical has its first-order lowering instead, and a free F, Cl or Br atom has its hydride's shift plus that lowering (an atom's from the DFT code's built-in PBE atom)."}, "check_against_measurements": "On 25 measured binding enthalpies of neutral ligands (mostly CO on transition metals, and amines and ethers on group 13), ωB97M-V is off by a mean of 13 kJ/mol (12%), and misses the marks that were set beforehand. Its changes between like molecules are 52% off, and 23 of the 27 clear ones have the right sign. The other methods' mean errors are PBE0-D3(BJ) 14% (a miss), r²SCAN-D4 17% (a miss), ωB97M(2) 27% (a miss), CCSD(T) 9.9% on 18. CCSD(T)'s leaves out 2 cases with a free Cu atom or opposed spins, withheld by a rule made after this check showed that such values can be far off.", "check_of_the_search": "Of 139 random reactions that were searched again, with 2.5 times the effort and other random starts, 0 of 263 species and 2 of 32 saddles came out over 4 kJ/mol lower. The largest fall in a barrier was 41 kJ/mol (13%). The reaction enthalpies moved by a mean of 0.1 kJ/mol (0.04%). That leaves out 1 whose repeat hadn't ended.", "products_less_reactants": {"enthalpy_at_298_K_kJ_per_mol": {"ωB97M-V": 151.2, "PBE0-D3(BJ)": 144.6, "r²SCAN-D4": 147.2, "ωB97M(2)": 155.2, "CCSD(T)": 156.0}, "agreement": "The 5 values agree on its sign. They span 11 kJ/mol, or 8% of ωB97M-V's.", "its_parts_kJ_per_mol": {"ωB97M-V electronic energy": 160.7, "spin–orbit shift": -0.1, "PBE0-D3(BJ) zero-point energy": -9.0, "heating to 298 K": -0.5}, "PBE0-D3(BJ)_entropy_at_298_K_J_per_mol_K": 167, "ωB97M-V_Gibbs_energy_at_1_bar_kJ_per_mol": {"298 K": 101, "500 K": 66, "700 K": 31}, "D3(BJ)_dispersion's_part_of_PBE0's_value_kJ_per_mol": 23.1}, "the_broken_bond_in_PBE0-D3(BJ)": {"ligand": "NMe3", "distances_Å": {"In–N": 2.278}, "bond_order": 0.38, "relaxed_force_constant_N_per_m": 110, "ligand's_intrinsic_charge_e": 0.28, "ligand's_Bader_charge_e": 0.16, "electronic_energy_to_part_the_unrelaxed_fragments_kJ_per_mol": 176, "their_relaxation_afterwards_kJ_per_mol": {"the rest": -18, "the ligand": -4}}, "ceilings_on_the_rate": {"method": "A rough ceiling, as no path was searched: the equilibrium constant, times the rate at which the two products would rejoin if every collision of hard spheres 5 Å across did so, and at most kT/h. A barrier to rejoining, a change of spin or the need to line up makes the real rate lower, perhaps by powers of ten. It's the forward rate alone, in the high-pressure limit, so a small molecule at a reactor's pressure can be far slower, and a surface far faster. The rates aren't checked against measurements, and an error of 10 kJ/mol changes one 8-fold at 300 °C. The methods share their entropies, whose error can be tenfold too, and isn't in the spread.", "200 °C": {"log10_of_the_rate_per_s": {"ωB97M-V": 1.9, "PBE0-D3(BJ)": 2.7, "r²SCAN-D4": 2.4, "ωB97M(2)": 1.5, "CCSD(T)": 1.4}, "spread_across_methods_in_powers_of_ten": 1.3, "in_ωB97M-V": {"set_by": "the products' parting", "ΔH_kJ_per_mol": 149, "log10_of_the_prefactor_of_exp(−ΔH/RT)_per_s": 18.3}}, "300 °C": {"log10_of_the_rate_per_s": {"ωB97M-V": 4.8, "PBE0-D3(BJ)": 5.5, "r²SCAN-D4": 5.2, "ωB97M(2)": 4.5, "CCSD(T)": 4.4}, "spread_across_methods_in_powers_of_ten": 1.0, "in_ωB97M-V": {"set_by": "the products' parting", "ΔH_kJ_per_mol": 147, "log10_of_the_prefactor_of_exp(−ΔH/RT)_per_s": 18.3}}, "400 °C": {"log10_of_the_rate_per_s": {"ωB97M-V": 6.9, "PBE0-D3(BJ)": 7.4, "r²SCAN-D4": 7.2, "ωB97M(2)": 6.6, "CCSD(T)": 6.5}, "spread_across_methods_in_powers_of_ten": 0.9, "in_ωB97M-V": {"set_by": "the products' parting", "ΔH_kJ_per_mol": 146, "log10_of_the_prefactor_of_exp(−ΔH/RT)_per_s": 18.2}}}, "species": [{"species": "InCl3(NMe3)", "name": "trichloro(trimethylamine)indium", "formula": "C3H9Cl3InN", "spin": "singlet", "starts_relaxed": {"by the learned potential": 32, "by DFT, until clearly higher": 1}, "in_PBE0-D3(BJ)": {"bonds_to_the_centre": [{"ligand": "Cl", "count": 3, "distances_Å": {"In–Cl": 2.336}, "bond_order": 0.83, "relaxed_force_constant_N_per_m": 196, "ligand's_intrinsic_charge_e": -0.41}, {"ligand": "NMe3", "count": 1, "distances_Å": {"In–N": 2.278}, "bond_order": 0.38, "relaxed_force_constant_N_per_m": 110, "ligand's_intrinsic_charge_e": 0.28}], "angles_degrees": {"Cl–In–Cl": [117], "Cl–In–N": [100]}, "centre's_charge_e": {"intrinsic": 0.95, "Bader": 1.66}, "dipole_moment_D": 6.26, "highest_filled_level_eV": -8.65, "orbital_gap_eV": 7.08, "zero_point_energy_kJ_per_mol": 333.5, "entropy_at_298_K_J_per_mol_K": 457, "strongest_harmonic_infrared_bands_[cm⁻¹,km/mol]": [[365, 129], [852, 46], [1044, 40], [1516, 43], [3036, 94]], "atoms_Å": "In 0.000 0.000 0.000; Cl -0.235 -0.203 -2.315; Cl -1.494 1.414 1.107; Cl 2.157 -0.179 0.877; C -2.229 -2.115 0.180; N -0.840 -2.017 0.644; C -0.784 -2.101 2.108; C -0.025 -3.078 0.041; H -2.815 -1.308 0.618; H -2.255 -2.027 -0.905; H -2.658 -3.078 0.478; H -1.183 -3.064 2.446; H -1.374 -1.294 2.540; H 0.250 -2.003 2.437; H 1.007 -2.977 0.376; H -0.059 -2.986 -1.045; H -0.408 -4.060 0.335"}}, {"species": "InCl3", "name": "indium trichloride", "formula": "Cl3In", "spin": "singlet", "starts_relaxed": {"by the learned potential": 16, "by DFT, until clearly higher": 3}, "in_PBE0-D3(BJ)": {"bonds_to_the_centre": [{"ligand": "Cl", "count": 3, "distances_Å": {"In–Cl": 2.294}, "bond_order": 0.93, "relaxed_force_constant_N_per_m": 232, "ligand's_intrinsic_charge_e": -0.34}], "angles_degrees": {"Cl–In–Cl": [120]}, "centre's_charge_e": {"intrinsic": 1.03, "Bader": 1.63}, "dipole_moment_D": 0.0, "highest_filled_level_eV": -9.47, "orbital_gap_eV": 6.54, "zero_point_energy_kJ_per_mol": 8.5, "entropy_at_298_K_J_per_mol_K": 336, "strongest_harmonic_infrared_bands_[cm⁻¹,km/mol]": [[100, 13], [396, 140]], "atoms_Å": "In 0.000 0.000 0.000; Cl 0.502 -2.234 0.143; Cl -2.055 0.668 -0.773; Cl 1.552 1.567 0.632"}}, {"species": "NMe3", "name": "trimethylamine", "formula": "C3H9N", "smiles": "CN(C)C", "spin": "singlet"}], "run_times": ["search over shapes, conformers and spins, with the learned potential OrbMol-v2, 3 runs (4 to 17 atoms): 11 to 108 s each on 4 vCPUs (AMD EPYC).", "PBE0-D3(BJ) relaxations and vibrations, in the DFT code (17 atoms): 335 s on 8 vCPUs (AMD EPYC).", "single points in four functionals, with PBE0's charges and bond orders, in the DFT code (17 atoms): 126 s on 8 vCPUs (AMD EPYC).", "PBE0-D3(BJ) relaxations and vibrations, in the DFT code, 2 runs (4 to 13 atoms): 19 to 102 s each on 4 vCPUs (AMD EPYC).", "single points in four functionals, with PBE0's charges and bond orders, in the DFT code, 2 runs (4 to 13 atoms): 27 to 40 s each on 4 vCPUs (AMD EPYC).", "PBE0 single points without and with spin–orbit coupling, in the DFT code (17 atoms): 14 s on 8 vCPUs (AMD EPYC).", "CCSD(T) in a triple-zeta basis, and MP2 in a quadruple-zeta one, in the DFT code (17 atoms): 235 s on 32 vCPUs (AMD EPYC).", "PBE0 single points without and with spin–orbit coupling, in the DFT code, 2 runs (4 to 13 atoms): 5 s each on 4 vCPUs (AMD EPYC).", "CCSD(T) in a triple-zeta basis, and MP2 in a quadruple-zeta one, in the DFT code, 2 runs (4 to 13 atoms): 11 to 22 s each on 8 vCPUs (AMD EPYC).", "PBE0-D3(BJ) single points of the two unrelaxed fragments, in the DFT code (4 atoms): 15 s on 4 vCPUs (AMD EPYC)."]}